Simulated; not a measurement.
{"formula": "InGa9Sn2", "space_group": "P4/mmm", "property": "Bader charges", "method": {"name": "r²SCAN, with Bader's analysis of the density", "program": "our DFT code", "known_error": "In our tests on over 100 crystals, our DFT code's and VASP's mean charges of an element differed by 0.01 e in the median, and by about 0.3 e at most, in perchlorates, where our DFT code's match a calculation with all the electrons."}, "notes": ["Sites are numbered by element in the order of the structure's list, and are given only where an element's atoms differ by 0.05 e or more.", "A Bader charge is not an oxidation state: in a salt it's usually smaller, and in an alloy it also counts how the atoms share the space.", "Our own script averages the atoms' charges, and gives any maximum of the density on a bond between two like atoms of a non-metal or metalloid to those atoms.", "Electrons between the atoms, as in an electride, count as an atom's unless the density has a maximum there.", "The values leave out spin–orbit coupling.", "The remaining notes are on the crystal's structure and ground state.", "r²SCAN puts grey tin, the reference for Sn, about 0.1 eV per atom too far below white tin, the metal (against the real difference in Mehl et al., arXiv:2010.07168). So a metal's formation energy can be about 0.1 eV too high for each Sn atom, as our fit to measured intermetallics also finds, with a wide scatter. That changes its energy above the hull only where elemental Sn is a competing phase."], "caution": "The crystal's structure or ground state is in some doubt; see the notes after the results.", "structure": {"cell": {"a": 3.954, "c": 15.77}, "sites": [["In", "1a", 0, 0, 0], ["Ga", "1c", 0.5, 0.5, 0], ["Ga", "2e", 0, 0.5, 0.5], ["Ga", "2h", 0.5, 0.5, 0.2849], ["Ga", "4i", 0, 0.5, 0.155], ["Sn", "2g", 0, 0, 0.3541]], "relaxed_in": "r²SCAN", "starting_structure": "a calculated one from the Alexandria database"}, "values": {"mean_charges_e": {"In": 0.19, "Ga": -0.04, "Sn": 0.07}, "charges_of_unlike_sites_e": {"Ga1": -0.14, "Ga2": -0.03, "Ga3": -0.02, "Ga4": -0.02}, "mean_basin_volumes_Å3": {"In": 20.5, "Ga": 19.4, "Sn": 25.8}}, "ground_state": {"method": "r²SCAN", "program": "our DFT code", "energy_above_hull_meV_per_atom": 158, "magnetic_order": "none"}, "notes_on_the_results": {"notes": ["The remaining notes are on the crystal's structure and ground state.", "The crystal's relaxation moved far from the starting structure."]}, "run_times": {"this_property": ["Our DFT code, r²SCAN single point with Bader charges (12 atoms, 392 k-points): 39 s on 4 vCPUs (Intel Xeon)."]}}